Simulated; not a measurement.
{"formula": "BaAu3Ge", "space_group": "P4/nmm", "property": "surface energy and work function", "of": {"face": "(0 0 1)", "terminations": ["Au, with 2 Ba at 0.97 Å beneath it as cut", "Ge, with 4 Au at 1.18 Å beneath it as cut"]}, "method": {"name": "r²SCAN on a slab", "program": "dft", "known_error": "In our r²SCAN tests, work functions were 0.2 eV too low on average and up to 0.7 (37 faces of 16 crystals), and five elements' mean surface energies within 21% of measurement; compounds' are untested."}, "notes": ["The surface stress is rough: in our test on one face of a metal, it went from 0.8 to 1.9 N/m with the mesh and the thickness.", "The cut breaks 18.7 Ba–Au (3.59 Å), 9.4 Au–Au (2.92 Å), 9.4 Ba–Ge (3.63 Å) and 4.7 Au–Ge (2.54 to 2.96 Å) bonds per nm², for the two new faces together.", "The slab's two sides differ, so its energy and stress are their means, and any pair of numbers is in the order of the terminations.", "The slab is bare and stoichiometric. A learned potential (PET-OMat) chose its cut and starting positions, from which r²SCAN relaxed it, with its middle held. A reconstruction may have been missed, and no other thickness was tried.", "The values leave out spin–orbit coupling."], "values": {"mean_surface_energy_J_per_m2": 0.72, "work_function_eV": [3.25, 4.79], "mean_tensile_surface_stress_averaged_over_directions_N_per_m": 0.1, "outer_atoms_move_out_from_slab_middle_A": [{"Au": 0.03}, {"Ge": -0.27}]}, "structure": {"origin_choice": 2, "cell": {"a": 6.538, "c": 5.498}, "sites": [["Ba", "2a", 0.75, 0.25, 0], ["Au", "2c", 0.25, 0.25, 0.1764], ["Au", "4e", 0, 0, 0.5], ["Ge", "2c", 0.25, 0.25, 0.7145]], "relaxed_in": "r²SCAN", "starting_structure": "a calculated one from the Materials Cloud three-dimensional crystals database, as copied in the data set Massive Atomic Diversity", "slab": {"atoms": 30, "thickness_A": 16.5, "surface_cell": {"a": 6.54, "b": 6.54, "gamma": 90.0}}}, "ground_state": {"method": "r²SCAN", "program": "dft", "energy_above_hull_meV_per_atom": 0, "magnetic_order": "none"}, "notes_on_the_results": {"notes": ["Another cut of this face gives 0.79 J/m²."]}, "run_times": {"this_property": ["The learned potential PET-OMat, first guess at the structure, which DFT may not use (10 atoms): 8 s on 4 vCPUs (AMD EPYC).", "The learned potential PET-OMat, screening and relaxations of candidate slabs, 3 runs (at most 112 atoms): from 66 s (1 face) to 4.8 min (12 faces) on 16 vCPUs (AMD EPYC), summing to 7.1 min.", "r²SCAN relaxation in a fixed cell, 6 runs (cell with vacuum): from 45 s (30 atoms, 36 k-points, 5 steps) to 1.9 min (40 atoms, 24 k-points, 5 steps) on 16 vCPUs (Intel Xeon), summing to 6.9 min.", "r²SCAN single point, 10 runs: from 12 s (10 atoms, 972 k-points) to 2.1 min (40 atoms, 45 k-points, cell with vacuum) on 16 vCPUs (Intel Xeon), summing to 11 min.", "Together these used 6.6 vCPU-hours.", "These runs were for 6 cuts of its faces together."]}}